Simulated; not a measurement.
{"formula": "CuIn2Se3I", "space_group": "Cm", "property": "relaxed structure and formation energy", "method": {"name": "r²SCAN+rVV10", "program": "dft"}, "notes": ["A learned potential took the relaxation's first steps, and DFT finished it. No distortion of lower symmetry was looked for, except any that an order of spins or orbitals brings, so the crystal may be unstable against one.", "The values with spin–orbit coupling rest on a further run, with no atom moved. All the others leave it out.", "The hull is built from a list of measured and predicted phases of these elements, in the same method. Most of those were relaxed by a learned potential and then loosely by DFT, which in a few left the potential's cell as it was.", "In our tests the cohesive energies of 22 transition metals missed by 0.4 eV per atom on average, and a compound carries its elements' errors in proportion.", "A label such as In1 counts that element's sites, in the structure's order.", "Our list of phases has no other structure of this formula, so none was compared.", "The relaxed crystal is itself among the listed phases, one from the Materials Project.", "r²SCAN binds monovalent Cu in halides too weakly against divalent Cu and the metal, by 0.3 to 0.5 eV for each Cu atom in our tests against measurement. So it makes the real CuCl, CuBr and CuI unstable, and halides with less Cu too stable.", "r²SCAN+rVV10 puts Cu's and Ag's filled d levels too high, so such a compound's gap is typically 0.6 to 1.1 eV too narrow, and can close."], "caution": "Some of these results are doubtful; see the notes after them.", "values": {"formation_energy_eV_per_atom": -0.568, "energy_above_hull_meV_per_atom": 20, "cohesive_energy_eV_per_atom": 3.28, "band_gap_eV": 0.53, "gap_is_direct": true, "least_direct_gap_eV": 0.53, "density_g_per_cm3": 5.51, "volume_Å3_per_atom": 28.3, "magnetic_order": "none", "formation_energy_with_spin_orbit_eV_per_atom": -0.565, "band_gap_with_spin_orbit_eV": 0.51, "least_direct_gap_with_spin_orbit_eV": 0.51, "dimensions_of_bonding": 3, "is_polar": true, "nearest_neighbours_Å": {"Cu–Se": 2.38, "In–Se": 2.58, "Cu–I": 2.65}, "neighbours": {"Cu": "3 Se (1 at 2.38 and 2 at 2.42 Å) and 1 I at 2.65 Å [CuSe₃I tetrahedron, angles 104 to 116°]", "In1": "3 Se (1 at 2.59 and 2 at 2.62 Å) and 1 I at 2.73 Å [InSe₃I tetrahedron, angles 103 to 113°]", "In2": "4 Se (2 at 2.58, 1 at 2.64 and 1 at 2.65 Å) [InSe₄ tetrahedron]", "Se1": "2 Cu at 2.42 Å and 2 In at 2.59 and 2.64 Å", "Se2": "3 In (2 at 2.62 and 1 at 2.65 Å)", "Se3": "1 Cu at 2.38 Å and 2 In at 2.58 Å", "I": "1 Cu at 2.65 Å and 1 In at 2.73 Å (Cu–I–In 110°)"}, "shortest_distances_of_other_pairs_Å": {"Cu–In": 4.0}, "lowest_mixture_of_other_formulas": [{"formula": "CuInSe2", "space_group": "I-42d", "share_of_atoms": 0.571, "formation_energy_eV_per_atom": -0.537, "structure_is_from": "the Materials Project"}, {"formula": "InSeI", "space_group": "I4_1/a", "share_of_atoms": 0.429, "formation_energy_eV_per_atom": -0.657, "structure_is_from": "the Materials Project"}], "energy_above_that_mixture_meV_per_atom": 20}, "structure": {"cell": {"a": 13.75, "b": 4.105, "c": 7.126, "beta": 99.92}, "sites": [["Cu", "2a", 0, 0, 0], ["In", "2a", 0.2667, 0, 0.7351], ["In", "2a", 0.5094, 0, 0.4873], ["Se", "2a", 0.4571, 0, 0.8264], ["Se", "2a", 0.7045, 0, 0.5188], ["Se", "2a", 0.9369, 0, 0.291], ["I", "2a", 0.1954, 0, 0.0704]], "relaxed_in": "r²SCAN+rVV10", "before_relaxation": {"source": "a calculated one from the Materials Project", "space_group": "Cm", "cell": {"a": 14.224, "b": 4.188, "c": 7.316, "beta": 100.05}, "sites": [["Cu", "2a", 0, 0, 0], ["In", "2a", 0.261, 0, 0.7502], ["In", "2a", 0.5036, 0, 0.4993], ["Se", "2a", 0.4495, 0, 0.8333], ["Se", "2a", 0.6963, 0, 0.5425], ["Se", "2a", 0.9429, 0, 0.296], ["I", "2a", 0.1888, 0, 0.0775]]}}, "notes_on_the_results": {"notes": ["With a gap as narrow as this crystal's, r²SCAN+rVV10 can put the wrong valley lowest, as it does in Ge.", "Through its 3 Se and 1 I, Cu shares corners with 2 Cu (Cu–Se–Cu 116°) and 7 In. Through its 3 Se and 1 I, In1 shares corners with 3 Cu and 5 In (In–Se–In 101 to 106°). Through its 4 Se, In2 shares corners with 4 Cu and 5 In (In–Se–In 101 to 106°).", "The formation energy is relative to fcc Cu, fcc In, trigonal Se and solid I₂.", "No moments survive from a start with parallel spins.", "The band gap is direct, at Γ."], "on_the_method": {"known_error": "On compounds with a large volume per atom in our tests, it missed measured formation enthalpies by 0.06 eV per atom and volumes by 1.7% on average. Its competing phases and elements may have used any of our builds. Put on one zero, their energies agreed within 0.13 meV per atom in nine of ten, but about one magnetic run in fifty ended in another state."}}, "run_times": {"relaxation_and_ground_state": ["The learned potential PET-MAD, first guess at the structure, which DFT may not use (7 atoms): 15 s on 4 vCPUs (AMD EPYC).", "r²SCAN+rVV10 single point, 3 runs (7 atoms): from 18 s (72 k-points) to 33 s (192 k-points) on 4 vCPUs (Intel Xeon), summing to 80 s.", "r²SCAN+rVV10 relaxation (7 atoms, 96 k-points, 5 steps): 17 s on 16 vCPUs (Intel Xeon).", "r²SCAN+rVV10 single point with band energies (7 atoms, 128 k-points, bands at 180 k-points): 18 s on 16 vCPUs (Intel Xeon).", "r²SCAN+rVV10 single point with band energies, 2 runs (7 atoms, 128 k-points): 24 s (bands at 15 k-points) and 24 s (bands at 10 k-points) on 4 vCPUs (Intel Xeon).", "r²SCAN+rVV10+SOC single point with band energies (7 atoms, 72 k-points, bands at 10 k-points): 27 s on 16 vCPUs (Intel Xeon).", "Together these used 26 vCPU-minutes."]}}